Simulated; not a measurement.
{"formula": "SbF3", "space_group": "Pnma", "property": "phonon spectrum", "method": {"name": "harmonic phonons by finite displacements in r²SCAN+rVV10", "program": "The DFT code for the forces and phonopy 4.13 for the interpolation, with our own scripts for the force constants and sums", "known_error": "In our tests of r²SCAN on insulators without moments, the highest optical frequency at Γ, without any longitudinal shift, was typically 1.3% from the measured one (91 crystals) and the entropy at 298 K 1.2% (62), with nine in ten within about 6 and 4%, but one soft polar mode was 30% too low."}, "notes": ["The force constants are from frozen waves at 8 distinct wavevectors, on a superlattice that is at least 8 Å across.", "The LO–TO splitting is from Born charges and ε∞ found by perturbation theory with r²SCAN.", "The optical frequencies at Γ are without the shift of the longitudinal modes.", "The sums over the modes are given whether or not the crystal survives to each temperature, and leave out anharmonicity and thermal expansion.", "An instability between the calculated wavevectors could be missed, as could a weak one to a uniform strain.", "The Debye temperature is that of a Debye spectrum with the same mean frequency, and can lie far from the usual one, which rests on the sound waves.", "The dispersion's lines are in the reciprocal axes of the conventional cell, and run from Γ up to the wave that doubles the primitive cell. A point with * is interpolated, which is least sure for the lowest branches, and can make a real mode imaginary. At ζ = 0 the longitudinal modes have their shift for that direction. On a superlattice under 10 Å across, a low mode with * can be off by half or more, as one was in our test of HfVGe. Here the interpolation may well make the lowest modes too soft.", "Wavevectors q are in the reciprocal axes of the conventional cell.", "The values leave out spin–orbit coupling.", "The remaining notes are on the crystal's structure and ground state.", "The gap of a halide in r²SCAN+rVV10 is typically 25 to 35% too narrow, by our tests."], "caution": "Some of these results are doubtful; see the notes after them.", "structure": {"cell": {"a": 7.604, "b": 7.364, "c": 4.358}, "sites": [["Sb", "4c", 0.0534, 0.25, 0.0469], ["F", "4c", 0.4866, 0.25, 0.8943], ["F", "8d", 0.1411, 0.5734, 0.9046]], "relaxed_in": "r²SCAN+rVV10", "starting_structure": "a guess, made by putting other elements into another crystal's structure, and relaxing or resizing it with learned potentials"}, "values": {"has_imaginary_modes": false, "highest_frequency_cm-1": 586, "optical_frequencies_at_gamma_cm-1": [40, 54, 54, 59, 74, 77, 82, 85, 99, 101, 109, 123, 126, 132, 139, 142, 144, 156, 164, 194, 197, 203, 216, 232, 235, 245, 252, 255, 266, 283, 283, 338, 345, 387, 397, 398, 401, 423, 425, 472, 475, 491, 513, 531, 581], "highest_longitudinal_frequency_at_gamma_cm-1": 586, "frequencies_at_zone_boundary_cm-1": {"q = (1/2, 0, 1/2)": [21, 21, 54, 54, 54, 54, 70, 70, 92, 92, 100, 100, 102, 102, 114, 114, 123, 123, 140, 140, 147, 147, 184, 184, 244, 244, 254, 254, 255, 255, 265, 265, 276, 276, 341, 341, 425, 425, 459, 459, 487, 487, 492, 492, 540, 540, 574, 574], "q = (0, 0, 1/2)": [25, 25, 40, 40, 52, 52, 74, 74, 93, 93, 98, 98, 107, 107, 114, 114, 120, 120, 138, 138, 149, 149, 184, 184, 243, 243, 249, 249, 261, 261, 265, 265, 276, 276, 340, 340, 424, 424, 460, 460, 488, 488, 492, 492, 542, 542, 572, 572], "q = (1/2, 0, 0)": [29, 29, 35, 35, 48, 48, 62, 62, 79, 79, 98, 98, 101, 101, 123, 123, 134, 134, 151, 151, 156, 156, 194, 194, 211, 211, 242, 242, 244, 244, 259, 259, 296, 296, 346, 346, 393, 393, 400, 400, 422, 422, 483, 483, 496, 496, 583, 583], "q = (0, 1/2, 0)": [36, 36, 44, 44, 52, 52, 63, 63, 73, 73, 78, 78, 125, 125, 134, 134, 161, 161, 167, 167, 176, 176, 187, 187, 211, 211, 239, 239, 257, 257, 258, 258, 309, 309, 315, 315, 393, 393, 399, 399, 458, 458, 490, 490, 537, 537, 539, 539], "q = (1/2, 1/2, 0)": [40, 40, 40, 40, 56, 56, 56, 56, 76, 76, 76, 76, 130, 130, 130, 130, 162, 162, 162, 162, 181, 181, 181, 181, 226, 226, 226, 226, 252, 252, 252, 252, 313, 313, 313, 313, 397, 397, 397, 397, 470, 470, 470, 470, 540, 540, 540, 540], "q = (0, 1/2, 1/2)": [47, 47, 57, 57, 68, 68, 73, 73, 79, 79, 97, 97, 109, 109, 118, 118, 133, 133, 135, 135, 182, 182, 185, 185, 229, 229, 240, 240, 259, 259, 263, 263, 308, 308, 313, 313, 459, 459, 476, 476, 477, 477, 477, 477, 551, 551, 562, 562], "q = (1/2, 1/2, 1/2)": [59, 59, 59, 59, 76, 76, 76, 76, 78, 78, 78, 78, 114, 114, 114, 114, 135, 135, 135, 135, 184, 184, 184, 184, 234, 234, 234, 234, 261, 261, 261, 261, 311, 311, 311, 311, 467, 467, 467, 467, 475, 475, 475, 475, 557, 557, 557, 557]}, "dispersion_cm-1": {"(ζ, 0, 0)": {"ζ = 0": [0, 0, 0, 40, 54, 55, 59, 74, 77, 82, 85, 99, 101, 109, 123, 126, 132, 139, 142, 144, 156, 167, 194, 197, 203, 216, 232, 235, 247, 252, 255, 266, 283, 326, 338, 345, 387, 397, 398, 403, 423, 425, 472, 475, 491, 513, 581, 586], "ζ = 1/4*": [17, 19, 25, 37, 48, 57, 58, 71, 75, 84, 87, 100, 101, 106, 122, 125, 132, 137, 146, 146, 155, 164, 193, 196, 206, 215, 236, 237, 246, 252, 254, 264, 286, 313, 344, 345, 388, 396, 399, 402, 422, 424, 476, 482, 489, 508, 582, 585], "ζ = 1/2": [29, 29, 35, 35, 48, 48, 62, 62, 79, 79, 98, 98, 101, 101, 123, 123, 134, 134, 151, 151, 156, 156, 194, 194, 211, 211, 242, 242, 244, 244, 259, 259, 296, 296, 346, 346, 393, 393, 400, 400, 422, 422, 483, 483, 496, 496, 583, 583]}, "(0, ζ, 0)": {"ζ = 0": [0, 0, 0, 40, 54, 54, 59, 77, 82, 85, 99, 101, 109, 123, 126, 131, 139, 142, 144, 156, 164, 194, 195, 197, 203, 232, 235, 245, 252, 252, 255, 266, 283, 283, 338, 345, 387, 397, 398, 401, 425, 472, 475, 491, 513, 531, 540, 581], "ζ = 1/4*": [18, 20, 35, 48, 52, 53, 54, 71, 73, 80, 92, 93, 118, 128, 135, 140, 141, 143, 154, 163, 168, 188, 190, 193, 201, 229, 234, 244, 254, 255, 257, 262, 287, 295, 332, 334, 389, 397, 398, 400, 437, 471, 477, 505, 505, 534, 539, 569], "ζ = 1/2": [36, 36, 44, 44, 52, 52, 63, 63, 73, 73, 78, 78, 125, 125, 134, 134, 161, 161, 167, 167, 176, 176, 187, 187, 211, 211, 239, 239, 257, 257, 258, 258, 309, 309, 315, 315, 393, 393, 399, 399, 458, 458, 490, 490, 537, 537, 539, 539]}, "(0, 0, ζ)": {"ζ = 0": [0, 0, 0, 40, 54, 54, 59, 74, 77, 82, 85, 99, 101, 109, 123, 126, 132, 139, 144, 156, 164, 164, 194, 197, 203, 216, 232, 245, 252, 255, 257, 266, 283, 287, 338, 345, 387, 397, 401, 423, 425, 472, 475, 491, 513, 531, 556, 584], "ζ = 1/4*": [19, 29, 32, 51, 60, 64, 76, 78, 85, 92, 99, 101, 105, 106, 110, 115, 117, 117, 145, 147, 160, 163, 175, 176, 231, 236, 238, 246, 257, 258, 263, 266, 275, 279, 339, 343, 423, 425, 430, 443, 454, 475, 480, 506, 506, 545, 554, 580], "ζ = 1/2": [25, 25, 40, 40, 52, 52, 74, 74, 93, 93, 98, 98, 107, 107, 114, 114, 120, 120, 138, 138, 149, 149, 184, 184, 243, 243, 249, 249, 261, 261, 265, 265, 276, 276, 340, 340, 424, 424, 460, 460, 488, 488, 492, 492, 542, 542, 572, 572]}}, "density_of_states": {"bin_width_cm-1": 40, "percent_of_modes": [4, 13, 13, 12, 7, 6, 12, 4, 4, 1, 5, 7, 6, 4, 3]}, "mean_frequency_cm-1": 240, "mean_frequency_by_element_cm-1": {"Sb": 151, "F": 270}, "debye_temperature_of_the_mean_frequency_K": 460, "widest_gap_cm-1": 41, "branch_groups": [{"branches": 32, "range_cm-1": [0, 266], "kinetic_energy_percent": {"F": 67, "Sb": 33}}, {"branches": 4, "range_cm-1": [275, 346], "kinetic_energy_percent": {"F": 95}}, {"branches": 12, "range_cm-1": [387, 586], "kinetic_energy_percent": {"F": 88, "Sb": 12}}], "zero_point_energy_meV_per_atom": 44.6, "vibrational_free_energy_meV_per_atom": {"50 K": 44, "100 K": 40, "200 K": 22, "298 K": -5, "600 K": -127, "1000 K": -347}, "vibrational_entropy_J_per_K_mol_atoms": {"50 K": 4.5, "100 K": 11.1, "200 K": 22.1, "298 K": 30.2, "600 K": 46.3, "1000 K": 58.8}, "isochoric_heat_capacity_J_per_K_mol_atoms": {"50 K": 6.7, "100 K": 12.6, "200 K": 18.9, "298 K": 21.6, "600 K": 24.0, "1000 K": 24.6}, "isochoric_specific_heat_at_298_K_J_per_g_K": 0.484, "mean_on_site_force_constant_N_per_m": {"Sb": 303, "F": 110}, "rms_displacement_along_one_axis_at_298_K_Å": null, "rms_displacement_along_one_axis_at_0_K_Å": null, "rms_displacement_by_axis_at_298_K_Å": null}, "measured": ["Measured on SbF3 (Ama2): heat capacity 90.2 J/(mol K) (298.15 K).", "Measured on SbF3 (Ama2): heat capacity 90.2 J/(mol K), or 22.6 J/(K·mol of atoms) (298.15 K).", "Measured on SbF3 (Ama2): standard entropy 30.4 cal/(mol K) (298 K).", "Measured on SbF3 (Ama2): standard entropy 30.4 cal/(mol K), or 31.8 J/(K·mol of atoms) (298 K)."], "ground_state": {"method": "r²SCAN+rVV10", "program": "dft", "energy_above_hull_meV_per_atom": 5, "magnetic_order": "none"}, "notes_on_the_results": {"notes": ["No mode is imaginary at the wavevectors that were calculated. Between them the interpolation dips to 14i cm⁻¹ in a few modes, which is probably its own error. Calculated directly at q = (1/6, 1/6, 1/6), where it gave 13i, the lowest mode is 27 cm⁻¹.", "The zone's boundary is listed only where a wave doubles the cell. The softest mode there has 83% of its kinetic energy on F and 17% on Sb. F moves furthest.", "The displacements are unsettled and may be far off, and the sums at 50 to 200 K are less sure than the rest, since they rest on the longest waves, which the interpolation makes too soft.", "The remaining notes are on the crystal's structure and ground state.", "The crystal's relaxation moved far from the starting structure.", "The crystal lies 5 meV per atom above another structure of this formula, a measured one (COD 1527327) in space group Ama2."]}, "run_times": {"this_property": ["r²SCAN+rVV10 single point, 2 runs (16 atoms): 12 s (64 k-points) and 32 s (54 k-points) on 4 vCPUs.", "r²SCAN+rVV10 single point, 83 runs: from 5 s (16 atoms, 64 k-points) to 63 s (96 atoms, 9 k-points) on 16 vCPUs, summing to 28 min.", "r²SCAN DFPT permittivity and Born charges with their ground state (16 atoms, 54 k-points, further k-points of its own for the field's response): 10 s on 16 vCPUs (AMD EPYC).", "phonopy, phonon spectrum and thermal properties from given force constants (16 atoms): 6 s on 4 vCPUs (Intel Xeon).", "phonopy, phonon density of states from given force constants (16 atoms): 2 s on 4 vCPUs (Intel Xeon).", "phonopy, phonon dispersion from given force constants (16 atoms): 2 s on 4 vCPUs (Intel Xeon).", "Together these used 7.5 vCPU-hours."]}}